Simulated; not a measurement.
{"formula": "NaCuZrS3", "space_group": "Cmcm", "property": "spin–orbit splittings at the band edges", "method": {"name": "r²SCAN with spin–orbit coupling", "program": "dft", "known_error": "In our tests on 11 semiconductors with no atom heavier than tellurium, r²SCAN's split-off energies were typically 5% under the measured ones (in Carrier and Wei, arXiv:cond-mat/0403409), while its gaps are usually too narrow, and its spin splittings have had only one test against measurement (Sakano et al., arXiv:1205.3005)."}, "notes": ["The bands, and so the gap, were made self-consistent with spin–orbit coupling, with no atom moved.", "The crystal has an inversion, which with time reversal keeps every level twofold, so no band's spins are split.", "Coordinates of k are in the reciprocal axes of the conventional cell.", "The remaining notes are on the crystal's structure and ground state.", "r²SCAN puts Cu's and Ag's filled d levels too high, so such a compound's gap is typically 0.6 to 1.1 eV too narrow, and can close."], "values": {"r²SCAN_gap_without_the_coupling_eV": 0.79, "r²SCAN_gap_with_the_coupling_eV": 0.79, "valence_top_at": "Γ", "conduction_bottom_at": "zone-boundary point k = (0, 1, 0)", "valence_spin_splitting_meV": 0, "valence_spin_splitting_coefficient_α_eV_Å": 0, "conduction_spin_splitting_meV": 0, "conduction_spin_splitting_coefficient_α_eV_Å": 0}, "measured": ["Measured: band gap 1.4 eV (powder, diffuse reflectance)."], "structure": {"cell": {"a": 3.704, "b": 12.969, "c": 9.782}, "sites": [["Na", "4c", 0, 0.2501, 0.25], ["Cu", "4c", 0, 0.5302, 0.25], ["Zr", "4a", 0, 0, 0], ["S", "4c", 0, 0.9229, 0.25], ["S", "8f", 0, 0.3693, 0.5604]], "relaxed_in": "r²SCAN", "starting_structure": "a calculated one from the Materials Project"}, "ground_state": {"method": "r²SCAN", "program": "dft", "energy_above_hull_meV_per_atom": 0, "magnetic_order": "none"}, "notes_on_the_results": {"notes": ["Without the coupling, neither edge is a threefold level that lies clear of the other bands, so no split-off energy is given."]}, "run_times": {"this_property": ["r²SCAN+SOC single point with band energies (12 atoms, 80 k-points, with a search for the band edges over many further k-points): 11 s on 16 vCPUs (AMD EPYC)."]}}